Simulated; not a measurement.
{"formula": "CoPd5Se", "space_group": "P4/mmm", "property": "Bader charges", "method": {"name": "r²SCAN, with Bader's analysis of the density", "program": "our DFT code", "known_error": "In our tests on over 100 crystals, our DFT code's and VASP's mean charges of an element differed by 0.01 e in the median, and by about 0.3 e at most, in perchlorates, where our DFT code's match a calculation with all the electrons."}, "notes": ["Sites are numbered by element in the order of the structure's list, and are given only where an element's atoms differ by 0.05 e or more.", "A Bader charge is not an oxidation state: in a salt it's usually smaller, and in an alloy it also counts how the atoms share the space.", "Our own script averages the atoms' charges, and gives any maximum of the density on a bond between two like atoms of a non-metal or metalloid to those atoms.", "Electrons between the atoms, as in an electride, count as an atom's unless the density has a maximum there.", "The remaining notes are on the crystal's structure and ground state.", "r²SCAN can give a metal moments that are too large, or that the real one lacks, and can choose the wrong order."], "structure": {"cell": {"a": 3.947, "c": 7.022}, "sites": [["Co", "1a", 0, 0, 0], ["Pd", "1c", 0.5, 0.5, 0], ["Pd", "4i", 0, 0.5, 0.2687], ["Se", "1d", 0.5, 0.5, 0.5]], "relaxed_in": "r²SCAN", "starting_structure": "a calculated one from the Open Quantum Materials Database"}, "values": {"mean_charges_e": {"Co": 0.65, "Pd": -0.1, "Se": -0.16}, "charges_of_unlike_sites_e": {"Pd1": -0.19, "Pd2": -0.08}, "mean_basin_volumes_Å3": {"Co": 11.3, "Pd": 16.3, "Se": 16.6}}, "ground_state": {"method": "r²SCAN", "program": "our DFT code", "energy_above_hull_meV_per_atom": 15, "magnetic_order": "antiferromagnetic"}, "run_times": {"this_property": ["Our DFT code, r²SCAN single point with Bader charges (14 atoms, 392 k-points, spin-polarised): 19 s on 16 vCPUs (AMD EPYC)."]}}